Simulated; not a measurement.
{"formula": "PbMgCdBr6", "space_group": "P-31c", "property": "electric field gradients and quadrupole couplings", "method": {"name": "r²SCAN+rVV10", "program": "dft", "known_error": "In our tests on 74 crystals, 83 quadrupole couplings of various elements lay typically 10% from the measured ones, and within 25% four times in five, though small ones can be far off."}, "notes": ["The gradients are for atoms at rest. Vzz is the tensor's principal value of largest size. A coupling is the size of eQVzz/h, for the isotope's tabulated quadrupole moment Q (Stone, IAEA, INDC(NDS)-0833, 2021).", "Spin–orbit coupling is left out, which can move the gradients at and beside Pb. In our tests it moved some heavy elements' by next to nothing, and Bi's in Bi₂Se₃ by over half.", "We haven't compared a gradient at Pb with measurement, so the known error doesn't cover it.", "The remaining notes are on the crystal's structure and ground state.", "Without spin–orbit coupling, the gap in r²SCAN+rVV10 of a halide of Tl or Pb is typically about 10% too narrow.", "With spin–orbit coupling a gap in r²SCAN+rVV10 is usually too narrow, so it needn't be nearer the real one than the gap without."], "values": {"sites": {"Pb": {"Vzz_1e21_V_per_m2": -0.62, "asymmetry": 0.0}, "Mg": {"Vzz_1e21_V_per_m2": 0.0}, "Cd": {"Vzz_1e21_V_per_m2": 0.65, "asymmetry": 0.0}, "Br": {"Vzz_1e21_V_per_m2": -19.0, "asymmetry": 0.54, "Vzz_axis": "at 80° to its shortest bond (to Mg)", "isotope": "79Br", "quadrupole_coupling_size_MHz": 142, "highest_NQR_line_MHz": 74.2}}}, "structure": {"cell": {"a": 6.967, "c": 12.947}, "sites": [["Pb", "2b", 0, 0, 0], ["Mg", "2c", "1/3", "2/3", 0.25], ["Cd", "2d", "2/3", "1/3", 0.25], ["Br", "12i", 0.0102, 0.3653, 0.1305]], "relaxed_in": "r²SCAN+rVV10", "starting_structure": "a calculated one from the Alexandria database"}, "ground_state": {"method": "r²SCAN+rVV10", "program": "dft", "energy_above_hull_meV_per_atom": 38, "magnetic_order": "none"}, "notes_on_the_results": {"notes": ["By Löwdin's projections, Br's p orbital along the axis of Vzz holds 1.96 electrons, and the two across it 1.82 each on average. These counts move charge from anions to cations, so they compare only between sites with like neighbours, and to about 0.03 electron. In our tests an imbalance of under 0.2 electron followed the gradient poorly.", "At Mg, Vzz is under 0.005 in size, and is counted as zero."]}, "run_times": {"this_property": ["r²SCAN+rVV10 single point with electric field gradients (18 atoms, 75 k-points): 61 s on 4 vCPUs (Intel Xeon).", "r²SCAN+rVV10 single point (18 atoms, 75 k-points): 42 s on 4 vCPUs (Intel Xeon).", "Together these used 6.9 vCPU-minutes."]}}